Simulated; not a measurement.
{"formula": "SrB2S4", "space_group": "Cccm", "property": "spin–orbit splittings at the band edges", "method": {"name": "r²SCAN with spin–orbit coupling", "program": "dft", "known_error": "In our tests on 11 semiconductors with no atom heavier than tellurium, r²SCAN's split-off energies were typically 5% under the measured ones (in Carrier and Wei, arXiv:cond-mat/0403409), while its gaps are usually too narrow, and its spin splittings have had only one test against measurement (Sakano et al., arXiv:1205.3005)."}, "notes": ["The bands, and so the gap, were made self-consistent with spin–orbit coupling, with no atom moved.", "The crystal has an inversion, which with time reversal keeps every level twofold, so no band's spins are split.", "Coordinates of k are in the reciprocal axes of the conventional cell.", "The remaining notes are on the crystal's structure and ground state.", "The gap in r²SCAN is typically 20 to 30% too narrow, by our tests."], "values": {"r²SCAN_gap_without_the_coupling_eV": 2.72, "r²SCAN_gap_with_the_coupling_eV": 2.72, "valence_top_at": "Γ", "conduction_bottom_at": "zone-boundary point k = (0, 1, 0)", "valence_spin_splitting_meV": 0, "valence_spin_splitting_coefficient_α_eV_Å": 0, "conduction_spin_splitting_meV": 0, "conduction_spin_splitting_coefficient_α_eV_Å": 0}, "structure": {"cell": {"a": 5.201, "b": 10.26, "c": 10.288}, "sites": [["Sr", "4a", 0, 0, 0.25], ["B", "8l", 0.0002, 0.2534, 0], ["S", "8k", 0.25, 0.25, 0.1395], ["S", "8l", 0.2457, 0.8897, 0]], "relaxed_in": "r²SCAN", "starting_structure": "a calculated one from the Alexandria database"}, "ground_state": {"method": "r²SCAN", "program": "dft", "energy_above_hull_meV_per_atom": 0, "magnetic_order": "none"}, "notes_on_the_results": {"notes": ["Without the coupling, the valence edge at Γ has three levels within 45 meV. With it, the second pair of levels there lies 2.6 meV lower than the first, and the third 71 meV lower. The closest fit to one threefold level has a split-off energy of 62 meV. That doesn't count as a value, since the fit misses one of the levels by 11 meV.", "Without the coupling, the conduction edge isn't a threefold level that lies clear of the other bands, so it gets no split-off energy."]}, "run_times": {"this_property": ["r²SCAN+SOC single point with band energies (14 atoms, 48 k-points, with a search for the band edges over many further k-points): 12 s on 16 vCPUs (AMD EPYC)."]}}